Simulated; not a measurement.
{"formula": "AgZnAsO4", "space_group": "I-4", "property": "point defect", "of": {"defect": "N on O's site"}, "method": {"name": "DD-RSH-CAM supercell at one k-point, with the atoms held where r²SCAN left them after a search in PBEsol, and corrected for its size", "program": "VASP 6.6.1, with our DFT code for the band gap and the permittivities, and pydefect 0.10.1 for the correction", "known_error": "Four deep acceptors' levels were 0.4 to 1.2 eV deeper than measured."}, "notes": ["Charges from +1 to −1 were calculated, in a supercell of 56 atoms whose images lie 10.1 Å apart. There, at one mean-value k-point, away from Γ, VASP relaxed ten defect structures with PBEsol, and then, with r²SCAN, the best at each charge that the defect held. A relaxation stops, often at its first step in the second functional, once it is predicted to gain under 4 meV more in the first or 8 meV in the second, and that gain is counted. One that runs out of steps may have up to 50 meV left. The size correction (after Kumagai and Oba) uses a static permittivity of 7.1 to 8.9 by axis.", "VASP then ran DD-RSH-CAM on four of the defect's structures and on the perfect cell, with the atoms held. Those are the states that were stable in r²SCAN or might become so, and the hybrid hasn't tested any other charge. The valence-band top is the perfect cell's highest level, moved by r²SCAN's step from its k-point to the true top, and the gap of 4.8 eV is DD-RSH-CAM's by our DFT code. DD-RSH-CAM's share of exact exchange falls from 100% at short range to 29% at long range, which is the inverse of the crystal's electronic permittivity, and is half way between at 0.4 Å.", "Each charge's spin was chosen at a k-point that splits degenerate levels, and in PBEsol unless another came close there, so a higher one may be the true one. Only the nearest neighbours are listed, so longer bonds may be left out.", "The remaining notes are on the crystal's structure and ground state.", "r²SCAN puts Cu's and Ag's filled d levels too high, so such a compound's gap is typically 0.8 to 1.5 eV too narrow, and can close."], "caution": "Some of these results are doubtful; see the notes after them.", "structure": {"cell": {"a": 5.048, "c": 8.002}, "sites": [["Ag", "2a", 0, 0, 0], ["Zn", "2c", 0, 0.5, 0.25], ["As", "2b", 0, 0, 0.5], ["O", "8g", 0.1661, 0.2216, 0.3805]], "relaxed_in": "r²SCAN", "starting_structure": "a calculated one from the Alexandria database"}, "values": {"host_band_gap_eV": 4.84, "stable_charges": [1, 0, -1], "transition_levels": [{"charges": "+1/0", "above_valence_band_eV": 0.88, "below_conduction_band_eV": 3.96}, {"charges": "0/-1", "above_valence_band_eV": 2.74, "below_conduction_band_eV": 2.1}]}, "ground_state": {"method": "r²SCAN", "program": "our DFT code", "energy_above_hull_meV_per_atom": 19, "magnetic_order": "none"}, "notes_on_the_results": {"notes": ["As the Fermi level rises through the gap, the defect's charge goes from +1 to 0, then −1. (+1/0) lies 0.88 eV above the valence-band top and 3.96 eV below the conduction-band bottom. (0/−1) lies 2.74 eV above the valence-band top and 2.10 eV below the conduction-band bottom.", "Counting from the valence-band top, the study from r²SCAN's energies, in HSE06's gap of 2.8 eV, has (0/−1) at 1.72 eV. That puts (0/−1) 1.08 eV below HSE06's conduction-band bottom.", "At a charge of −1, it has 1 As at 1.73 Å, 1 Zn at 1.93 Å and 1 Ag at 2.19 Å, where O had 1 As at 1.69 Å and 1 Zn at 1.94 Å, and lies 0.3 Å off the site. At a charge of 0, with one unpaired electron and 54% of the atoms' spin on one N, it has 1 As at 1.78 Å, 1 Zn at 1.96 Å and 2 Ag at 2.22 to 2.37 Å, where O had 1 As at 1.69 Å, 1 Zn at 1.94 Å and 1 Ag at 2.39 Å, and lies 0.3 Å off the site, and one Ag atom has moved 0.7 Å towards the defect's site. At a charge of +1, with two unpaired electrons and 47% of the atoms' spin on one N, it has 1 As at 1.78 Å, 1 Zn at 1.98 Å and 2 Ag at 2.19 to 2.36 Å, where O had 1 As at 1.69 Å and 1 Zn at 1.94 Å, and lies 0.3 Å off the site, and 2 Ag atoms have moved 0.6 to 0.7 Å off their sites.", "At a charge of +1, DD-RSH-CAM leaves a force of 4.4 eV/Å, net of any in the perfect cell, on an atom, so that state might gain up to some tenths of an eV by relaxing.", "In the study in r²SCAN, the last hole at a charge of +1 is bound hardly more deeply, if at all, than one that traps itself in the perfect crystal, which gains 0.72 eV with its self-interaction avoided. So it may belong or pass to the host, and that charge may not be stable. In our tests on nine oxides of Zn, Cd or main-group metals, DD-RSH-CAM's gap was always wider than the measured one, by 0.7 eV on average. So this gap may be too wide, and levels may lie nearer one edge or both than is given."]}, "run_times": {"this_property": ["Our DFT code, r²SCAN DFPT permittivity and Born charges with their ground state (7 atoms, 144 k-points, further k-points of its own for the field's response): 21 s on 16 vCPUs (AMD EPYC).", "Our DFT code, RPA@r²SCAN dielectric matrix at one q-point with its ground state (7 atoms, 9 k-points, 915 empty bands, 150 eV screening cutoff): 10 s on 16 vCPUs (Intel Xeon).", "Our DFT code, DD-RSH-CAM single point (7 atoms, 6×6×6 k-mesh): 73 s on 16 vCPUs (Intel Xeon).", "Our DFT code, DD-RSH-CAM's screened stand-in single point with band energies (7 atoms, 6×6×6 k-mesh, bands at 1 k-point): 67 s on 16 vCPUs (Intel Xeon).", "Our DFT code, r²SCAN single point (7 atoms, 5×5×5 k-mesh): 6 s on 4 vCPUs (Intel Xeon).", "Our DFT code, HSE06 single point with band energies (7 atoms, 6×6×6 k-mesh, bands at 1 k-point): 33 s on 16 vCPUs (Intel Xeon).", "Our DFT code, r²SCAN single point with band energies (7 atoms, 6×6×6 k-mesh, bands at 4 k-points): 8 s on 4 vCPUs (Intel Xeon).", "Our DFT code, r²SCAN DFPT Γ-point phonons, permittivity and Born charges with their ground state (7 atoms, 144 k-points, further k-points of its own for the field's response): 30 s on 16 vCPUs (AMD EPYC).", "pydefect, finite-size charge corrections, 16 runs: 2 to 4 s each on 4 vCPUs (AMD EPYC), summing to 44 s.", "Its runs, timed or not, include those on the perfect crystal, and the semilocal search for the defect's structures."]}}